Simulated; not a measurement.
{"formula": "VMn2Ni9", "space_group": "P4/mmm", "property": "magnetic moments under pressure", "method": {"name": "r²SCAN, from cells of slightly less and more volume with the shape and atoms relaxed, at 0 K", "program": "dft", "known_error": "In our tests of r²SCAN on three strongly magnetic metals, the net moment's fall with pressure was within 12% of the measured one in two of them, but three times too small in YFe₂, and in 29 crystals whose d ln m/d ln V was 1 or more, another meta-GGA found no magnetic order in half, and typically differed by a factor of two in the rest."}, "notes": ["The remaining notes are on the crystal's structure and ground state.", "r²SCAN can give a metal moments that are too large, or that the real one lacks, and can choose the wrong order."], "caution": "The crystal's structure or ground state is in some doubt; see the notes after the results.", "structure": {"cell": {"a": 3.537, "c": 10.643}, "sites": [["V", "1a", 0, 0, 0], ["Mn", "2g", 0, 0, 0.3345], ["Ni", "1c", 0.5, 0.5, 0], ["Ni", "2e", 0, 0.5, 0.5], ["Ni", "2h", 0.5, 0.5, 0.3302], ["Ni", "4i", 0, 0.5, 0.1616]], "relaxed_in": "r²SCAN", "starting_structure": "a calculated one from the Alexandria database"}, "values": {"log_moment_slope_with_log_volume": 0.68, "hydrostatic_bulk_modulus_GPa": 201}, "ground_state": {"method": "r²SCAN", "program": "dft", "energy_above_hull_meV_per_atom": 9, "magnetic_order": "antiferromagnetic", "kind_of_order_is_decided_in_this_method": false}, "notes_on_the_results": {"notes": ["With 2% less and more volume (steps of 0.02 in ln V), and the shape and atoms relaxed, in the same magnetic order, the pressure changes by +4.21 and −3.83 GPa, which is a bulk modulus of 201 GPa. Each 1% of volume changes a by 0.33% and c by 0.34%.", "The integral of the spin density's size, which is 1.12 μB per atom, changes by −1.37% when squeezed and by +1.34% when stretched, so d ln m/d ln V is 0.68.", "The remaining notes are on the crystal's structure and ground state.", "The magnetic order is undecided, since the lowest states are too close to rank with confidence."]}, "run_times": {"this_property": ["r²SCAN relaxation in a fixed cell, 5 runs (24 atoms, 392 k-points, spin-polarised): from 36 s (1 step) to 60 s (3 steps) on 16 vCPUs (AMD EPYC), summing to 4.4 min."]}}